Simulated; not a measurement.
{"formula": "C6H8MnN10O2", "space_group": "Aea2", "property": "altermagnetism and spin splitting", "method": {"name": "r²SCAN+rVV10", "program": "dft", "known_error": "Its classing of a given order agreed with a second analysis for all 137 antiferromagnets in our tests, and r²SCAN overstated the largest splitting by 40% in the one metal that we set against photoemission (Yang et al., arXiv:2405.12575)."}, "notes": ["These values belong to the calculated collinear order, which may well not be the real one, and another order would have others.", "In the calculated order, spins are opposed in all of the Mn–Mn pairs at 6.49 Å and in none at 7.49 Å. The real crystal's pattern can be another.", "The splittings leave out spin–orbit coupling, and are between each band and the same band of the other spin at its k-point. A mean splitting is over a mesh of 251 k-points that is skewed to keep off the planes where symmetry allows no splitting. Bands are paired in order of energy, which understates a splitting where they cross.", "The remaining notes are on the crystal's structure and ground state.", "Without a U, the gap in r²SCAN+rVV10 of a compound with moments on an open d shell can be several times too narrow.", "r²SCAN+rVV10 can choose the wrong magnetic order, or give one to a crystal that really has none."], "caution": "Some of these results are doubtful; see the notes after them.", "structure": {"cell": {"a": 9.486, "b": 12.083, "c": 8.851}, "sites": [["Mn", "4a", 0, 0, 0.0031], ["C", "8b", 0.0085, 0.1379, 0.4937], ["C", "8b", 0.0331, 0.2488, 0.5613], ["C", "8b", 0.2062, 0.3525, 0.7053], ["O", "8b", 0.0447, 0.1713, 0.0331], ["N", "8b", 0.1482, 0.2561, 0.651], ["N", "8b", 0.1672, 0.4555, 0.6681], ["N", "8b", 0.1575, 0.4592, 0.3218], ["N", "8b", 0.1856, 0.3517, 0.3007], ["N", "8b", 0.2439, 0.0215, 0.7441], ["H", "8b", 0.0526, 0.1397, 0.3794], ["H", "8b", 0.0622, 0.0734, 0.5569], ["H", "8b", 0.1039, 0.3786, -0.014], ["H", "8b", 0.1994, 0.1844, 0.6798]], "relaxed_in": "r²SCAN+rVV10", "starting_structure": "a measured one from the Crystallography Open Database"}, "values": {"is_altermagnet": true, "largest_spin_moment_within_a_sphere_μB": 4.16, "wave_type": "d", "mean_splitting_in_the_top_1_eV_of_filled_states_eV": 0.0, "mean_splitting_in_the_bottom_1_eV_of_empty_states_eV": 0.012, "largest_splitting_in_those_filled_states_eV": 0.002, "is_clearly_below_other_sorts_of_order": false, "best_other_order_less_best_altermagnet_meV_per_magnetic_atom": 0.0}, "ground_state": {"method": "r²SCAN+rVV10", "program": "dft", "energy_above_hull_meV_per_atom": 203, "magnetic_order": "antiferromagnetic"}, "notes_on_the_results": {"notes": ["It is an altermagnet, of d-wave type. No translation or inversion takes one spin's atoms to the other's, but a glide reflection does. So the two spins' bands are split, with a sign that changes across two surfaces through Γ. Of the orders that were searched, the best that isn't an altermagnet lies within 0.5 meV per Mn of it, which is too close to rank. That compares the best order of each sort on the structure and k-points of the search's rougher runs, and so leaves out what each gains by relaxing. An order that alternates from cell to cell is no altermagnet. For each of the 5 distinct ways to double the cell, the one that is most like this order was also run, with no atom moved from this order's own relaxed structure. The lowest of those, which alternates across the (010) planes, lies within 0.5 meV per Mn of it, which is too close to rank. The energy that is given for the best other order counts the lowest of the doubled cells too.", "The remaining notes are on the crystal's structure and ground state.", "In rougher runs, whose k-points may differ, another magnetic order lies only 2.5 meV per Mn above the one that is given, and has a gap in r²SCAN+rVV10 that is about 0.3 eV narrower."]}, "run_times": {"this_property": ["r²SCAN+rVV10 single point with band energies (54 atoms, 96 k-points, bands at 125 k-points, spin-polarised): 2.7 min on 16 vCPUs (AMD EPYC).", "r²SCAN+rVV10 single point, 6 runs (spin-polarised): from 50 s (54 atoms, 64 k-points) to 1.8 min (108 atoms, 32 k-points) on 16 vCPUs (AMD EPYC), summing to 8.2 min.", "Together these used 2.9 vCPU-hours."]}}